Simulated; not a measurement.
{"material": "Mg(0001) on TiSi₂(111) (C49 structure)", "family": "metal films on ceramics with which they would react", "design": {"metal": "Mg(0001)", "substrate": "C49-TiSi2(111)"}, "interface": "Mg(0001) on TiSi₂(111) (C49 structure)", "metal_structure": "hcp", "model": "A clean film on a clean face, at 0 K. It is strained to a common cell with at least six of its atoms to a layer, and never to a smaller one or a multiple of that, even where the two lattices match, so it usually meets the face at many different sites. The work of adhesion is the work to part them, or twice the metal's surface energy if that is less. The contact angle follows from it by the Young–Dupré equation.", "method": "r²SCAN+rVV10 with PAW at 450 eV, in the DFT code. The learned potential PET-MAD searched for the face's reconstruction and the film's placing, and DFT relaxed the lowest that it found, with the ceramic's lower half held and the film's outer layers rigid. There is no dipole correction. Each material's crystal and surface energy, and an insulator's band edges, were calculated once beforehand, and aren't among this design's timed runs.", "check_against_measurements": {"summary": "This method failed its check. On 45 pairs that would react, changes in the work of adhesion were 1.3 J/m² from those of liquid drops, mostly read at second hand, where 0.45 was allowed and predicting none gives 0.94. Under half of the large changes had the right sign. The drops' works were divided by 0.78, for temperature. A real drop lies on the products of its reaction, while this film lies on the unreacted crystal. The angle was not scored, and the height and any barrier are unchecked.", "properties": {}}, "work_of_adhesion_J_per_m2": 1.33, "work_to_part_J_per_m2": 1.65, "work_to_part_before_sides_relax_J_per_m2": 2.0, "work_to_part_by_PET_MAD_J_per_m2": 1.49, "given_back_as_sides_relax_J_per_m2": {"film": 0.24, "ceramic": 0.11}, "contact_angle_degrees": 0, "metal_surface_energy_J_per_m2": 0.66, "ceramic_surface_energy_mean_of_both_faces_J_per_m2": 1.95, "first_layer_above_highest_ceramic_atom_angstrom": 1.85, "first_layer_to_nearest_ceramic_atom": {"Mg–Si": {"least_angstrom": 2.61, "mean_angstrom": 2.75, "film_atoms": 12, "film_atoms_near_the_least": 11, "near_means_within_angstrom": 0.35}, "Mg–Ti": {"least_angstrom": 2.98, "mean_angstrom": 3.56, "film_atoms": 12, "film_atoms_near_the_least": 6, "near_means_within_angstrom": 0.35}}, "in_the_top_angstrom_of_a_cell_of_the_bare_face": "3 Si and 1 Ti", "area_angstrom2": 102.9, "film_principal_strains": [0.0322, -0.0534], "angle_as_laid_between_film_shortest_in_plane_bond_and_face_shortest_repeat_degrees": 10.0, "k_mesh": [3, 3, 1], "crystals": ["TiSi₂ is indexed in Cmcm, with a = 3.521 Å, b = 13.469 Å, c = 3.562 Å, as DFT relaxed it. It started from the Materials Project's entry mp-1077503, which PET-MAD relaxed first."], "structure_relaxed_by_PET_MAD": {"cell_angstrom": [[-7.852, -4.929, 0.0], [5.179, -9.859, 0.0], [0.0, 0.0, 29.97]], "elements": ["Si", "Si", "Si", "Ti", "Ti", "Ti", "Ti", "Ti", "Ti", "Si", "Si", "Si", "Si", "Si", "Si", "Si", "Si", "Si", "Si", "Si", "Si", "Ti", "Ti", "Ti", "Ti", "Ti", "Ti", "Si", "Si", "Si", "Si", "Si", "Si", "Si", "Si", "Si", "Si", "Si", "Si", "Ti", "Ti", "Ti", "Ti", "Ti", "Ti", "Si", "Si", "Si", "Si", "Si", "Si", "Si", "Si", "Si", "Si", "Si", "Si", "Ti", "Ti", "Ti", "Ti", "Ti", "Ti", "Si", "Si", "Si", "Si", "Si", "Si", "Si", "Si", "Si", "Mg", "Mg", "Mg", "Mg", "Mg", "Mg", "Mg", "Mg", "Mg", "Mg", "Mg", "Mg", "Mg", "Mg", "Mg", "Mg", "Mg", "Mg", "Mg", "Mg", "Mg", "Mg", "Mg", "Mg", "Mg", "Mg", "Mg", "Mg", "Mg", "Mg", "Mg", "Mg", "Mg", "Mg", "Mg", "Mg", "Mg", "Mg", "Mg", "Mg", "Mg", "Mg", "Mg", "Mg", "Mg", "Mg", "Mg", "Mg"], "positions_angstrom": [[-0.228, -1.939, 5.5], [-2.01, -11.797, 5.5], [-1.119, -6.868, 5.5], [-2.115, -9.245, 5.846], [-1.224, -4.316, 5.846], [4.846, -9.245, 5.846], [-5.698, -6.085, 6.572], [0.372, -11.014, 6.572], [1.263, -6.085, 6.572], [1.278, -3.538, 6.356], [-0.504, -13.396, 6.356], [0.387, -8.467, 6.356], [-3.274, -5.237, 7.154], [2.796, -10.166, 7.154], [-4.165, -10.166, 7.154], [-3.721, -7.691, 7.19], [-2.83, -2.762, 7.19], [3.24, -7.691, 7.19], [-0.238, -4.496, 8.098], [-2.019, -14.354, 8.098], [-1.128, -9.425, 8.098], [-1.303, -6.878, 8.179], [-0.412, -1.949, 8.179], [-2.194, -11.807, 8.179], [-5.633, -8.614, 8.912], [-4.742, -3.685, 8.912], [1.328, -8.614, 8.912], [-5.685, -6.065, 9.05], [0.385, -10.994, 9.05], [1.276, -6.065, 9.05], [-3.253, -7.779, 9.744], [-2.362, -2.85, 9.744], [3.708, -7.779, 9.744], [-2.817, -5.313, 9.746], [3.253, -10.242, 9.746], [-3.708, -10.242, 9.746], [0.55, -2.102, 10.532], [-1.222, -11.968, 10.527], [-0.328, -7.039, 10.51], [-0.437, -4.468, 10.676], [-2.235, -14.332, 10.674], [-1.321, -9.403, 10.666], [-4.725, -6.251, 11.39], [1.328, -11.18, 11.4], [2.236, -6.236, 11.387], [-5.81, -8.605, 11.504], [-4.912, -3.697, 11.493], [1.154, -8.625, 11.504], [-2.366, -5.405, 12.199], [3.658, -10.32, 12.216], [-3.254, -10.327, 12.192], [-2.805, -7.855, 12.189], [-1.962, -2.934, 12.225], [-3.738, -12.783, 12.205], [0.531, -4.623, 13.208], [-6.476, -4.632, 13.149], [-0.366, -9.561, 13.247], [0.391, -2.074, 13.049], [-1.333, -11.936, 13.045], [-0.379, -6.998, 12.992], [-4.676, -8.794, 13.763], [-3.861, -3.942, 13.773], [2.201, -8.778, 13.825], [-5.058, -6.288, 14.067], [1.144, -11.223, 14.178], [2.098, -6.221, 14.08], [-2.21, -7.904, 14.567], [-1.505, -3.023, 14.739], [-3.181, -12.859, 14.6], [-1.788, -5.493, 14.607], [4.079, -10.376, 14.673], [-2.673, -10.3, 14.621], [-2.276, -21.804, 16.06], [-1.711, -24.765, 16.612], [-3.913, -16.456, 17.115], [-3.972, -19.489, 17.066], [-4.595, -23.625, 16.988], [-4.318, -26.546, 16.628], [-6.639, -17.954, 16.652], [-6.494, -21.298, 16.419], [-7.328, -25.11, 16.494], [0.867, -23.306, 16.866], [-9.221, -19.658, 16.009], [-1.516, -17.984, 15.836], [-1.296, -19.823, 18.974], [-1.187, -23.043, 19.186], [1.468, -24.652, 19.496], [-3.741, -18.119, 19.569], [-3.839, -21.564, 19.262], [-3.72, -24.83, 19.414], [-1.114, -26.352, 19.292], [-6.353, -19.827, 19.243], [-6.503, -23.126, 19.254], [1.463, -21.391, 19.237], [-3.754, -28.065, 19.17], [-1.182, -16.507, 18.859], [-0.489, -21.447, 21.907], [-0.503, -24.733, 21.907], [-3.079, -16.518, 21.907], [-3.092, -19.804, 21.907], [-3.106, -23.09, 21.907], [-3.12, -26.376, 21.907], [-5.696, -18.161, 21.907], [-5.71, -21.447, 21.907], [-5.723, -24.733, 21.907], [2.114, -23.09, 21.907], [-8.313, -19.804, 21.907], [-0.475, -18.161, 21.907], [-1.352, -19.804, 24.47], [-1.366, -23.09, 24.47], [1.238, -24.733, 24.47], [-3.956, -18.161, 24.47], [-3.969, -21.447, 24.47], [-3.983, -24.733, 24.47], [-1.38, -26.376, 24.47], [-6.573, -19.804, 24.47], [-6.586, -23.09, 24.47], [1.251, -21.447, 24.47], [-3.997, -28.019, 24.47], [-1.338, -16.518, 24.47]]}, "structure_relaxed_by_DFT": {"cell_angstrom": [[-7.852, -4.929, 0.0], [5.179, -9.859, 0.0], [0.0, 0.0, 29.97]], "elements": ["Si", "Si", "Si", "Ti", "Ti", "Ti", "Ti", "Ti", "Ti", "Si", "Si", "Si", "Si", "Si", "Si", "Si", "Si", "Si", "Si", "Si", "Si", "Ti", "Ti", "Ti", "Ti", "Ti", "Ti", "Si", "Si", "Si", "Si", "Si", "Si", "Si", "Si", "Si", "Si", "Si", "Si", "Ti", "Ti", "Ti", "Ti", "Ti", "Ti", "Si", "Si", "Si", "Si", "Si", "Si", "Si", "Si", "Si", "Si", "Si", "Si", "Ti", "Ti", "Ti", "Ti", "Ti", "Ti", "Si", "Si", "Si", "Si", "Si", "Si", "Si", "Si", "Si", "Mg", "Mg", "Mg", "Mg", "Mg", "Mg", "Mg", "Mg", "Mg", "Mg", "Mg", "Mg", "Mg", "Mg", "Mg", "Mg", "Mg", "Mg", "Mg", "Mg", "Mg", "Mg", "Mg", "Mg", "Mg", "Mg", "Mg", "Mg", "Mg", "Mg", "Mg", "Mg", "Mg", "Mg", "Mg", "Mg", "Mg", "Mg", "Mg", "Mg", "Mg", "Mg", "Mg", "Mg", "Mg", "Mg", "Mg", "Mg"], "positions_angstrom": [[-0.228, -1.939, 5.5], [-2.01, -11.797, 5.5], [-1.119, -6.868, 5.5], [-2.115, -9.245, 5.846], [-1.224, -4.316, 5.846], [4.846, -9.245, 5.846], [-5.698, -6.085, 6.572], [0.372, -11.014, 6.572], [1.263, -6.085, 6.572], [1.278, -3.538, 6.356], [-0.504, -13.396, 6.356], [0.387, -8.467, 6.356], [-3.274, -5.237, 7.154], [2.796, -10.166, 7.154], [-4.165, -10.166, 7.154], [-3.721, -7.691, 7.19], [-2.83, -2.762, 7.19], [3.24, -7.691, 7.19], [-0.238, -4.496, 8.098], [-2.019, -14.354, 8.098], [-1.128, -9.425, 8.098], [-1.303, -6.878, 8.179], [-0.412, -1.949, 8.179], [-2.194, -11.807, 8.179], [-5.633, -8.614, 8.912], [-4.742, -3.685, 8.912], [1.328, -8.614, 8.912], [-5.685, -6.065, 9.05], [0.385, -10.994, 9.05], [1.276, -6.065, 9.05], [-3.253, -7.779, 9.744], [-2.362, -2.85, 9.744], [3.708, -7.779, 9.744], [-2.817, -5.313, 9.746], [3.253, -10.242, 9.746], [-3.708, -10.242, 9.746], [0.575, -2.117, 10.539], [-1.201, -11.981, 10.533], [-0.302, -7.053, 10.52], [-0.427, -4.489, 10.667], [-2.224, -14.349, 10.667], [-1.308, -9.424, 10.666], [-4.733, -6.249, 11.402], [1.322, -11.178, 11.409], [2.231, -6.236, 11.399], [-5.784, -8.614, 11.508], [-4.892, -3.702, 11.502], [1.174, -8.629, 11.523], [-2.352, -5.411, 12.213], [3.682, -10.334, 12.224], [-3.237, -10.338, 12.202], [-2.792, -7.865, 12.195], [-1.938, -2.947, 12.23], [-3.716, -12.794, 12.214], [0.592, -4.635, 13.202], [-6.436, -4.641, 13.163], [-0.318, -9.564, 13.258], [0.419, -2.096, 13.054], [-1.311, -11.95, 13.056], [-0.364, -7.004, 13.015], [-4.661, -8.818, 13.788], [-3.848, -3.949, 13.787], [2.212, -8.796, 13.848], [-5.044, -6.287, 14.086], [1.184, -11.236, 14.15], [2.126, -6.233, 14.086], [-2.2, -7.932, 14.587], [-1.476, -3.053, 14.748], [-3.14, -12.915, 14.615], [-1.781, -5.525, 14.648], [4.08, -10.417, 14.697], [-2.619, -10.329, 14.653], [-2.221, -21.817, 16.103], [-1.759, -24.821, 16.616], [-3.962, -16.456, 17.119], [-3.94, -19.512, 17.091], [-4.562, -23.605, 17.02], [-4.407, -26.575, 16.738], [-6.658, -18.002, 16.672], [-6.48, -21.313, 16.449], [-7.287, -25.005, 16.542], [0.746, -23.259, 16.829], [-9.241, -19.68, 16.099], [-1.498, -17.934, 15.877], [-1.298, -19.848, 19.032], [-1.22, -23.062, 19.204], [1.457, -24.631, 19.486], [-3.752, -18.126, 19.577], [-3.847, -21.565, 19.308], [-3.742, -24.846, 19.45], [-1.122, -26.345, 19.293], [-6.354, -19.837, 19.258], [-6.506, -23.13, 19.265], [1.442, -21.41, 19.27], [-3.746, -28.071, 19.238], [-1.2, -16.528, 18.85], [-0.484, -21.448, 21.908], [-0.498, -24.734, 21.908], [-3.074, -16.519, 21.908], [-3.088, -19.805, 21.908], [-3.101, -23.091, 21.908], [-3.115, -26.378, 21.908], [-5.691, -18.162, 21.908], [-5.705, -21.448, 21.908], [-5.719, -24.734, 21.908], [2.119, -23.091, 21.908], [-8.308, -19.805, 21.908], [-0.47, -18.162, 21.908], [-1.347, -19.805, 24.471], [-1.361, -23.091, 24.471], [1.242, -24.734, 24.471], [-3.951, -18.162, 24.471], [-3.965, -21.448, 24.471], [-3.978, -24.734, 24.471], [-1.375, -26.378, 24.471], [-6.568, -19.805, 24.471], [-6.582, -23.091, 24.471], [1.256, -21.448, 24.471], [-3.992, -28.021, 24.471], [-1.334, -16.519, 24.471]]}, "work_of_adhesion_is_capped": "The calculated work to part is larger than the metal's own work of cohesion, so the work of adhesion is the latter. The work to part is the interface's, and a margin of under about 0.1 J/m² doesn't settle which would break first.", "notes_on_the_results": {"warnings": ["By PET-MAD's energies of known phases, these two would react, by 0.12 eV an atom. This is their contact before any new phase has grown."]}, "run_times": ["search of a film's placings with PET-MAD (120 atoms): 115 s on 16 vCPUs (AMD EPYC).", "r²SCAN+rVV10 relaxation of a slab, 5 runs (48 to 120 atoms): 39 to 404 s each on 16 vCPUs (AMD EPYC, Intel Xeon)."]}